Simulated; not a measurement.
{"formula": "Sr3Au4P2", "space_group": "C2/m", "property": "electric field gradients and quadrupole couplings", "method": {"name": "r²SCAN", "program": "dft", "known_error": "These runs use's own PAW data, which differ from the ground state's."}, "notes": ["The gradients are for atoms at rest. Vzz is the tensor's principal value of largest size. A coupling is the size of eQVzz/h, for the isotope's tabulated quadrupole moment Q (Stone, IAEA, INDC(NDS)-0833, 2021). A site's number counts its element's sites in the structure's order.", "Spin–orbit coupling is left out, which can move the gradients at and beside Au. In our tests it moved some heavy elements' by next to nothing, and Bi's in Bi₂Se₃ by over half."], "caution": "Some of these results are doubtful; see the notes after them.", "values": {"sites": {"Sr1": {"Vzz_1e21_V_per_m2": -2.59, "asymmetry": 0.49, "isotope": "87Sr", "quadrupole_coupling_size_MHz": 19.1, "highest_NQR_line_MHz": 3.12}, "Sr2": {"Vzz_1e21_V_per_m2": -2.59, "asymmetry": 0.09, "isotope": "87Sr", "quadrupole_coupling_size_MHz": 19.1, "highest_NQR_line_MHz": 3.19}, "Au1": {"Vzz_1e21_V_per_m2": 52.8, "asymmetry": 0.27, "Vzz_axis": "at 89° to its shortest bond (to P)", "isotope": "197Au", "quadrupole_coupling_size_MHz": 699, "highest_NQR_line_MHz": 353}, "Au2": {"Vzz_1e21_V_per_m2": 46.9, "asymmetry": 0.51, "Vzz_axis": "at 89° to its shortest bond (to P)", "isotope": "197Au", "quadrupole_coupling_size_MHz": 620, "highest_NQR_line_MHz": 323}, "P": {"Vzz_1e21_V_per_m2": -5.74, "asymmetry": 0.26}}}, "structure": {"cell": {"a": 11.397, "b": 4.419, "c": 8.865, "beta": 105.41}, "sites": [["Sr", "2a", 0, 0, 0], ["Sr", "4i", 0.335, 0, 0.3402], ["Au", "4i", 0.0566, 0, 0.3763], ["Au", "4i", 0.2828, 0, 0.9277], ["P", "4i", 0.3934, 0, 0.7185]], "relaxed_in": "r²SCAN", "starting_structure": "a calculated one from the Alexandria database"}, "ground_state": {"method": "r²SCAN", "program": "dft", "energy_above_hull_meV_per_atom": 23, "magnetic_order": "none"}, "notes_on_the_results": {"notes": ["By Löwdin's projections in the DFT code, Au1's d orbitals hold 9.63 electrons, and dxy + dx²−y² − (dxz + dyz)/2 − dz² is −0.05, with z along the axis of Vzz; Au2's d orbitals hold 9.68 electrons, and dxy + dx²−y² − (dxz + dyz)/2 − dz² is −0.04, with z along the axis of Vzz. These counts move charge from anions to cations, so they compare only between sites with like neighbours, and to about 0.03 electron. A positive imbalance makes Vzz more positive, but uneven p orbitals, which aren't counted, often outweigh it.", "The gradient at Au1 and Au2 is less sure than the known error says. Those of linear gold(I) were 11 to 38% too small, and those of square-planar gold(III) up to 1.9 mm/s off, most of all where the measured one is near zero.", "At Sr1, Sr2 and P, a coarser mesh of k-points may change the gradient by up to a quarter, or by 0.04 × 10²¹ V/m² where it is small."]}, "run_times": {"this_property": ["r²SCAN single point with electric field gradients (9 atoms, 1,920 k-points): 52 s on 16 vCPUs (Intel Xeon).", "r²SCAN single point with electric field gradients on a coarser k-mesh as a check (9 atoms, 972 k-points): 89 s on 4 vCPUs (Intel Xeon).", "r²SCAN single point (9 atoms, 480 k-points): 19 s on 16 vCPUs (AMD EPYC).", "Together these used 25 vCPU-minutes."]}}